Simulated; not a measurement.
{"formula": "PdZrF6", "space_group": "P-31c", "property": "magnetic ordering temperature, exchange couplings and magnons", "method": {"name": "r²SCAN fit to collinear orders' energies, with a classical Monte Carlo", "program": "The DFT code and UppASD 6.0.2", "known_error": "On insulators in our tests, it came within a quarter of the measured ordering temperature for 8 of 17, and was mostly too high."}, "notes": ["The couplings are from the energies of collinear orders, with the relaxed crystal held. 10 runs were made, in cells of up to 32 atoms. The k-meshes have 24 to 48 points.", "The magnons are from linear spin-wave theory without anisotropy.", "The Curie–Weiss temperature is much rougher than an ordering temperature, and can have the wrong sign where couplings compete.", "A coupling's neighbours are the number of such pairs that an atom of its first site has, on average.", "With the same couplings, quantum spins S would have mean-field and Curie–Weiss temperatures (S + 1)/S times as large as these classical ones.", "The remaining notes are on the crystal's structure and ground state.", "r²SCAN can choose the wrong magnetic order, or give one to a crystal that really has none."], "caution": "The crystal's structure or ground state is in some doubt; see the notes after the results.", "structure": {"cell": {"a": 5.169, "c": 10.053}, "sites": [["Pd", "2c", "1/3", "2/3", 0.25], ["Zr", "2b", 0, 0, 0], ["F", "12i", 0.0135, 0.3226, 0.1181]], "relaxed_in": "r²SCAN", "starting_structure": "a calculated one from the Alexandria database"}, "values": {"neel_temperature_K": 15, "mean_field_temperature_K": 20, "curie_weiss_temperature_K": -25, "model_keeps_the_order": true, "magnon_bandwidth_meV": 5.6, "fastest_magnon_speed_km_per_s": 4.0, "slowest_magnon_speed_km_per_s": 3.3, "mean_spins_with_what_they_induce_μB": {"Pd": 2.0}, "chief_couplings": [{"pair": "Pd–Pd", "distance_Å": 5.17, "neighbours": 6, "spins": "67% opposed", "J_meV": -0.2}, {"pair": "Pd–Pd", "distance_Å": 5.85, "neighbours": 6, "spins": "33% opposed", "J_meV": -0.04}, {"pair": "Pd–Pd", "distance_Å": 7.8, "neighbours": 6, "spins": "opposed", "J_meV": -0.82}]}, "ground_state": {"method": "r²SCAN", "program": "dft", "energy_above_hull_meV_per_atom": 47, "magnetic_order": "antiferromagnetic"}, "notes_on_the_results": {"notes": ["They are fitted to E = −Σ J e·e over pairs of unit vectors, so a positive J favours parallel spins. There are 3 couplings, out to 7.8 Å, which take in those of longer bonds. The fit misses the energies by 0.00 meV per spin, where those energies span 5.8 meV per spin.", "All of one atom's couplings add up to: Pd +5.23 meV. In such a sum each counts as positive where it favours this order. In the model, parallel spins lie 5.8 meV per spin above this order, with the structure held.", "In the model this order is stable against every small turn, so no spiral, canting or other order lies lower.", "The remaining notes are on the crystal's structure and ground state.", "Another structure of this formula, one from the Materials Project in space group R-3, lies 7 meV per atom below the crystal.", "Without a U, the gap in r²SCAN of a compound with moments on an open d shell can be several times too narrow."]}, "run_times": {"this_property": ["r²SCAN single point, 8 runs (32 atoms, spin-polarised): from 6 s to 29 s (both of those: 24 k-points) on 16 vCPUs, summing to 1.9 min.", "r²SCAN single point, 2 runs (16 atoms, 48 k-points, spin-polarised): 17 to 23 s each on 4 vCPUs (Intel Xeon).", "UppASD, classical Heisenberg Monte Carlo temperature scan with the model's ground state and spin waves (4 spins and 36 couplings per cell, supercells of some thousands of spins): 21 s on 16 vCPUs (AMD EPYC).", "Together these used 39 vCPU-minutes."]}}